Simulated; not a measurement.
{"material": "amorphous In₈₀Ga₂₀ oxide", "nominal_atomic_percent": {"Ga": 8.0, "In": 32.0, "O": 60.0}, "how_its_cells_were_made": "The learned potential PET-MAD-S 1.6 cooled 6 melts of about 100 atoms (starting temperature 3200 to 4000 K) at 71 to 680 K/ps, with its pressure corrected to DFT's, to 45% of their starting temperature, and then to 300 K in a few ps. VASP, in r²SCAN+rVV10 without spin, then relaxed each glass's atoms and volume at 0 K. Springs kept the hot anions from pairing. So fast a quench leaves more disorder than a real glass has, and the composition may really crystallise or unmix.", "cell": "Number 4 of 6. One cell's values scatter about the glass's.", "atoms_in_the_cell": {"Ga": 8, "In": 32, "O": 60}, "structure": {"method": "A learned potential's quench, last relaxed in r²SCAN+rVV10 by our DFT code.", "cubic_cell_side_angstrom": 11.024, "positions_angstrom": {"Ga": [[1.57, 6.96, 6.53], [9.84, 2.9, 9.45], [1.6, 9.48, 3.04], [5.86, 1.23, 0.68], [6.24, 5.59, 4.72], [9.93, 3.14, 5.23], [9.73, 6.06, 10.78], [5.68, 2.92, 3.22]], "In": [[7.07, 3.09, 6.71], [10.39, 8.8, 5.35], [1.6, 2.57, 7.18], [0.43, 0.93, 4.5], [6.9, 5.45, 9.39], [4.7, 9.65, 2.47], [1.46, 6.64, 1.1], [7.09, 8.61, 4.13], [7.83, 0.72, 3.76], [10.13, 5.94, 3.91], [0.67, 8.34, 9.52], [4.38, 4.44, 0.17], [9.63, 5.7, 7.49], [2.09, 10.27, 7.17], [9.86, 10.84, 8.0], [0.06, 3.79, 1.94], [8.09, 3.33, 0.77], [3.02, 0.22, 10.05], [4.02, 7.7, 9.29], [4.43, 2.5, 8.52], [2.86, 1.65, 2.23], [7.0, 0.99, 8.95], [7.27, 6.16, 1.81], [4.23, 8.28, 5.53], [9.58, 8.95, 2.01], [4.12, 5.26, 7.02], [10.8, 0.38, 0.46], [7.31, 9.14, 10.94], [7.3, 8.55, 7.77], [3.1, 6.34, 3.42], [4.93, 0.85, 5.35], [1.51, 4.98, 9.38]], "O": [[8.99, 3.97, 6.53], [8.78, 9.84, 3.93], [7.38, 1.69, 10.8], [0.46, 0.56, 6.82], [3.74, 10.28, 5.95], [5.92, 1.24, 7.19], [4.63, 2.54, 1.34], [0.9, 2.07, 2.74], [6.45, 4.73, 0.4], [7.05, 1.99, 2.24], [10.71, 7.68, 0.45], [5.91, 8.46, 9.47], [4.12, 2.15, 3.89], [4.95, 1.02, 9.96], [1.9, 5.33, 7.31], [0.72, 2.89, 5.37], [5.69, 10.41, 0.87], [0.31, 3.42, 8.57], [2.73, 9.42, 9.19], [1.0, 10.0, 4.74], [8.97, 1.68, 8.37], [3.08, 3.58, 9.84], [9.7, 3.97, 3.62], [6.18, 4.92, 6.41], [10.55, 7.86, 3.46], [6.1, 4.7, 3.1], [4.79, 5.68, 9.23], [10.67, 6.58, 5.89], [1.02, 5.49, 2.93], [3.38, 5.6, 1.49], [3.03, 10.71, 2.93], [2.21, 6.92, 10.11], [9.1, 9.32, 6.82], [7.77, 6.52, 4.09], [1.88, 0.98, 0.45], [5.01, 7.96, 3.52], [7.4, 8.25, 1.96], [9.45, 1.39, 4.84], [6.26, 8.4, 6.02], [10.09, 2.4, 0.29], [4.39, 5.94, 4.98], [8.88, 4.45, 9.78], [0.44, 4.95, 0.2], [3.62, 3.23, 6.77], [2.5, 8.14, 2.17], [8.89, 10.36, 0.7], [8.01, 6.94, 10.74], [6.4, 3.37, 8.71], [0.08, 10.36, 9.63], [3.56, 7.36, 7.29], [9.11, 5.12, 1.44], [7.92, 10.14, 9.03], [7.85, 6.57, 7.91], [0.86, 8.53, 7.32], [0.2, 10.32, 2.18], [6.02, 10.61, 3.95], [2.76, 1.08, 8.17], [10.7, 6.44, 9.09], [2.24, 7.58, 4.92], [6.64, 2.26, 4.81]]}}, "density": {"method": "The volume that VASP's r²SCAN+rVV10 gave after the learned potential's quench.", "known_error": "It was 4% from the measured density (root mean square) in 45 oxide glasses and dense films.", "g_per_cm3": 6.43}, "thermal_conductivity": {"method": "Calculated by the harmonic theory of Allen and Feldman, in r²SCAN+rVV10 without spin, by our plane-wave PAW DFT code. That relaxed the cell's atoms again at its volume, to 0.003 eV/Å, and found its force constants by perturbation theory, at 500 eV and Γ. They were interpolated to 4×4×4 wavevectors, with the long-ranged forces of the Born charges. A mode's diffusivity sums its couplings to the others by the heat flux, and we gave that sum's delta function a Gaussian's standard deviation of 0.99 meV, which is four spacings of the lower half of the modes. The modes have Bose–Einstein statistics, and the structure is frozen at every temperature. Anharmonicity, the long free paths of sound waves, any electrons' heat and a film's interfaces are left out.", "known_error": "It usually reads low, and it failed its check on films. For about 55 bulk oxide glasses at room temperature, it gave a median 0.8 of the measured value, and 0.65 to 1.1 for eight in ten. About a quarter of those were measured as diffusivities, which we multiplied by our own heat capacities. For 19 oxide and nitride films the median was 0.8 too, but that range was 0.5 to 1.6, and it predicted the changes between one laboratory's films no better than assuming none. In–Zn and In–Ga–Zn oxides read 0.45 to 0.75, and no oxide of Hf or Zr could be checked. Other temperatures are nearly unchecked, and the cold values can be much lower still, as Si₃N₄'s was at 100 K.", "at_300_k_w_per_m_k": 0.729, "along_x_y_and_z_at_300_k_w_per_m_k": [0.745, 0.689, 0.754], "by_temperature_w_per_m_k": {"100 K": 0.424, "150 K": 0.548, "200 K": 0.633, "250 K": 0.69, "300 K": 0.729, "400 K": 0.777, "500 K": 0.802, "600 K": 0.817}}, "dielectric_response": {"method": "Perturbation theory in r²SCAN+rVV10 by our DFT code, on a shifted 2×2×2 mesh, with the ions' part from the harmonic modes at Γ. One soft mode can dominate that part in a cell.", "known_error": "These weren't themselves checked against measurements. In 356 oxide cells both constants were a median 2% above those of a method in VASP, whose static constant erred by about 25% against measured oxides. That one was 1.6 to 1.8 times too high for five of nine films with much La or Zr, and only 0.4 to 0.6 of the four highest measured constants, those of Nb₂O₅, SrTa₂O₆, LaLuO₃ and a bismuth borate.", "electronic_dielectric_constant": 4.33, "static_dielectric_constant": 17.2, "mean_born_charges_e": {"Ga": 2.93, "In": 3.23, "O": -2.11}}, "notes_on_the_results": {"remarks": ["1 of the 6 melts showed Bragg peaks at first, and ended amorphous only when cooled again, faster."]}, "run_times": ["r²SCAN+rVV10 relaxation, perturbation theory with a field and Allen–Feldman sums in our DFT code (100 atoms): 703 s on 16 vCPUs (AMD EPYC)."]}